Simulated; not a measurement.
{"formula": "MgZnAl3", "space_group": "P2_1/m", "property": "Bader charges", "method": {"name": "r²SCAN, with Bader's analysis of the density", "program": "our DFT code", "known_error": "In our tests on over 100 crystals, our DFT code's and VASP's mean charges of an element differed by 0.01 e in the median, and by about 0.3 e at most, in perchlorates, where our DFT code's match a calculation with all the electrons."}, "notes": ["A Bader charge is not an oxidation state: in a salt it's usually smaller, and in an alloy it also counts how the atoms share the space.", "Our own script averages the atoms' charges, and gives any maximum of the density on a bond between two like atoms of a non-metal or metalloid to those atoms.", "Electrons between the atoms, as in an electride, count as an atom's unless the density has a maximum there."], "structure": {"cell": {"a": 5.035, "b": 5.386, "c": 6.91, "beta": 111.27}, "sites": [["Mg", "2e", 0.0704, 0.25, 0.3547], ["Zn", "2e", 0.6708, 0.25, 0.5423], ["Al", "2e", 0.0664, 0.25, 0.9024], ["Al", "4f", 0.4966, 0.5027, 0.1943]], "relaxed_in": "r²SCAN", "starting_structure": "a calculated one from the Alexandria database"}, "values": {"mean_charges_e": {"Mg": 1.55, "Zn": -1.7, "Al": 0.05}, "mean_basin_volumes_Å3": {"Mg": 6.9, "Zn": 25.8, "Al": 18.2}}, "ground_state": {"method": "r²SCAN", "program": "our DFT code", "energy_above_hull_meV_per_atom": 106, "magnetic_order": "none"}, "run_times": {"this_property": ["Our DFT code, r²SCAN single point with Bader charges (10 atoms, 528 k-points): 17 s on 16 vCPUs (Intel Xeon)."]}}